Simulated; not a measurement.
{"formula": "Sr2Ru7O18", "space_group": "P-1", "property": "electric field gradients and quadrupole couplings", "method": {"name": "r²SCAN", "program": "dft", "known_error": "In our tests on 74 crystals, none a known magnet or with a U, 83 quadrupole couplings lay typically 10% from the measured ones, but small ones can be far off, and in four salts with nearly degenerate d orbitals Fe's Mössbauer splittings were mostly 1.6 to 3 times too large."}, "notes": ["The gradients are for atoms at rest. Vzz is the tensor's principal value of largest size. A coupling is the size of eQVzz/h, for the isotope's tabulated quadrupole moment Q (Stone, IAEA, INDC(NDS)-0833, 2021). A site's number counts its element's sites in the structure's order.", "The gradients are those of the magnetic state, whose order, uneven filling of the orbitals or slight distortion can give a site a gradient or an asymmetry that the structure's symmetry forbids. Where it makes a site's atoms differ, the largest is given. An NQR line leaves out the hyperfine field of that order, which would split it.", "The remaining notes are on the crystal's structure and ground state.", "r²SCAN can choose the wrong magnetic order, or give one to a crystal that really has none."], "caution": "Some of these results are doubtful; see the notes after them.", "structure": {"cell": {"a": 6.665, "b": 7.048, "c": 7.538, "alpha": 92.39, "beta": 95.24, "gamma": 115.94}, "sites": [["Sr", "2i", 0.3148, 0.6826, 0.1046], ["Ru", "1a", 0, 0, 0], ["Ru", "2i", 0.1702, 0.3813, 0.6955], ["Ru", "2i", 0.2056, 0.8781, 0.6891], ["Ru", "2i", 0.387, 0.2803, 0.3831], ["O", "2i", 0.0637, 0.2723, 0.916], ["O", "2i", 0.0911, 0.7616, 0.4537], ["O", "2i", 0.0917, 0.1295, 0.2508], ["O", "2i", 0.1043, 0.6058, 0.7832], ["O", "2i", 0.2831, 0.1682, 0.6099], ["O", "2i", 0.287, 0.0111, 0.9305], ["O", "2i", 0.32, 0.5159, 0.4769], ["O", "2i", 0.4835, 0.5509, 0.8109], ["O", "2i", 0.4969, 0.0838, 0.3238]], "relaxed_in": "r²SCAN", "starting_structure": "a guess, made by putting other elements into another crystal's structure, and relaxing or resizing it with learned potentials"}, "values": {"sites": {"Sr": {"Vzz_1e21_V_per_m2": 4.5, "asymmetry": 0.99, "isotope": "87Sr", "quadrupole_coupling_size_MHz": 33.2, "highest_NQR_line_MHz": 5.06}, "Ru1": {"Vzz_1e21_V_per_m2": 9.06, "asymmetry": 0.76, "isotope": "101Ru", "quadrupole_coupling_size_MHz": 101, "highest_NQR_line_MHz": 27.7}, "Ru2": {"Vzz_1e21_V_per_m2": 9.7, "asymmetry": 0.28, "isotope": "101Ru", "quadrupole_coupling_size_MHz": 108, "highest_NQR_line_MHz": 31.9}, "Ru3": {"Vzz_1e21_V_per_m2": -7.22, "asymmetry": 0.84, "isotope": "101Ru", "quadrupole_coupling_size_MHz": 80.3, "highest_NQR_line_MHz": 21.8}, "Ru4": {"Vzz_1e21_V_per_m2": 1.98, "asymmetry": 0.31, "isotope": "101Ru", "quadrupole_coupling_size_MHz": 22.0, "highest_NQR_line_MHz": 6.5}, "O1": {"Vzz_1e21_V_per_m2": 6.55, "asymmetry": 0.38, "Vzz_axis": "at 19° to its shortest bond (to Ru)", "isotope": "17O", "quadrupole_coupling_size_MHz": 4.05, "highest_NQR_line_MHz": 1.18}, "O2": {"Vzz_1e21_V_per_m2": 3.26, "asymmetry": 0.83, "Vzz_axis": "at 21° to its shortest bond (to Ru)", "isotope": "17O", "quadrupole_coupling_size_MHz": 2.02, "highest_NQR_line_MHz": 0.549}, "O3": {"Vzz_1e21_V_per_m2": -6.6, "asymmetry": 0.57, "Vzz_axis": "at 89° to its shortest bond (to Ru)", "isotope": "17O", "quadrupole_coupling_size_MHz": 4.09, "highest_NQR_line_MHz": 1.16}, "O4": {"Vzz_1e21_V_per_m2": 7.51, "asymmetry": 0.39, "Vzz_axis": "at 27° to its shortest bond (to Ru)", "isotope": "17O", "quadrupole_coupling_size_MHz": 4.65, "highest_NQR_line_MHz": 1.36}, "O5": {"Vzz_1e21_V_per_m2": -6.11, "asymmetry": 0.49, "Vzz_axis": "at 79° to its shortest bond (to Ru)", "isotope": "17O", "quadrupole_coupling_size_MHz": 3.78, "highest_NQR_line_MHz": 1.09}, "O6": {"Vzz_1e21_V_per_m2": -4.71, "asymmetry": 0.99, "isotope": "17O", "quadrupole_coupling_size_MHz": 2.91, "highest_NQR_line_MHz": 0.771}, "O7": {"Vzz_1e21_V_per_m2": -2.56, "asymmetry": 0.86, "Vzz_axis": "at 71° to its shortest bond (to Ru)", "isotope": "17O", "quadrupole_coupling_size_MHz": 1.59, "highest_NQR_line_MHz": 0.429}, "O8": {"Vzz_1e21_V_per_m2": -7.07, "asymmetry": 0.42, "Vzz_axis": "at 89° to its shortest bond (to Ru)", "isotope": "17O", "quadrupole_coupling_size_MHz": 4.38, "highest_NQR_line_MHz": 1.27}, "O9": {"Vzz_1e21_V_per_m2": 6.25, "asymmetry": 0.38, "Vzz_axis": "at 25° to its shortest bond (to Ru)", "isotope": "17O", "quadrupole_coupling_size_MHz": 3.87, "highest_NQR_line_MHz": 1.13}}}, "ground_state": {"method": "r²SCAN", "program": "dft", "energy_above_hull_meV_per_atom": 15, "magnetic_order": "antiferromagnetic", "kind_of_order_is_decided_in_this_method": false}, "notes_on_the_results": {"notes": ["By Löwdin's projections, O3's p orbital along the axis of Vzz holds 1.71 electrons, and the two across it 1.58 each on average; O4's p orbital along the axis of Vzz holds 1.49 electrons, and the two across it 1.67 each on average; O8's p orbital along the axis of Vzz holds 1.73 electrons, and the two across it 1.57 each on average. These counts move charge from anions to cations, so they compare only between sites with like neighbours, and to about 0.03 electron. In our tests an imbalance of under 0.2 electron followed the gradient poorly.", "Where the asymmetry is near 1, Vzz's sign and axis say little.", "The remaining notes are on the crystal's structure and ground state.", "The magnetic order is undecided, since the lowest states are too close to rank with confidence.", "Against the structure on which the magnetic orders were first compared, the lowest one's relaxation strains the crystal by up to 1.9% and shifts atoms by up to 0.10 Å.", "Without a U, the gap in r²SCAN of a compound with moments on an open d shell can be several times too narrow.", "The ground state leaves out spin–orbit coupling, which is strong on Ru, and can change or remove the moments, and with them the order and any gap."]}, "run_times": {"this_property": ["r²SCAN single point with electric field gradients, 2 runs (54 atoms, spin-polarised): 4.2 min (96 k-points) and 12 min (175 k-points) on 16 vCPUs (AMD EPYC).", "r²SCAN single point (54 atoms, 192 k-points, spin-polarised): 17 min on 16 vCPUs (AMD EPYC).", "Together these used 8.7 vCPU-hours."]}}